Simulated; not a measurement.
{"formula": "Sc4SbSe2S", "space_group": "P2/m", "property": "plasma frequency and Fermi velocity", "method": {"name": "r²SCAN", "program": "The DFT code and BoltzTraP2 26.3.1", "known_error": "In our tests on 28 metals, its plasma frequencies missed the measured ones by 13% in the median and were mostly too high, most of all in the magnets Fe and FeSn, at 1.7 and 2.6 times the measured."}, "notes": ["BoltzTraP2 interpolated the bands from 2403 irreducible k-points. The sums over the Fermi surface are at 300 K, without spin–orbit coupling. The plasma frequency is Drude's, unscreened. All electrons are taken to have one mean free path λ, which isn't calculated. Correlations that make electrons heavier are left out."], "structure": {"cell": {"a": 6.759, "b": 3.879, "c": 6.789, "beta": 109.29}, "sites": [["Sc", "2m", 0.2365, 0, 0.7254], ["Sc", "2n", 0.2504, 0.5, 0.2725], ["Sb", "1a", 0, 0, 0], ["Se", "1e", 0.5, 0.5, 0], ["Se", "1g", 0.5, 0, 0.5], ["S", "1f", 0, 0.5, 0.5]], "relaxed_in": "r²SCAN", "starting_structure": "a calculated one from the Alexandria database"}, "values": {"plasma_frequency_eV": 3.52, "rms_fermi_velocity_1e5_m_per_s": 4.52, "resistivity_times_mean_free_path_1e-16_ohm_m2": 19.2, "lowest_plasma_frequency_eV": 2.99, "highest_plasma_frequency_eV": 3.86, "resistivity_times_mean_free_path_along_best_axis_1e-16_ohm_m2": 16.2, "resistivity_times_mean_free_path_along_worst_axis_1e-16_ohm_m2": 26.0}, "ground_state": {"method": "r²SCAN", "program": "dft", "energy_above_hull_meV_per_atom": 82, "magnetic_order": "none"}, "notes_on_the_results": {"notes": ["The plasma frequency is 3.86 eV at 7° from a, 3.66 along b and 2.99 at 7° from the normal to the ab plane, with a root mean square of 3.52. On their own k-mesh, these sums have 0.49 states per eV and atom at the Fermi level.", "The resistivity times λ is 16.2 × 10⁻¹⁶ Ω m² at 8° from a, 17.7 along b and 26.0 at 8° from the normal to the ab plane, with a harmonic mean of 19.2."]}, "run_times": {"this_property": ["r²SCAN single point with band energies, 7 runs (8 atoms, 250 k-points): from 8 s (bands at 126 k-points) to 38 s (bands at 2,403 k-points) on 16 vCPUs (AMD EPYC), summing to 1.9 min.", "BoltzTraP2, band interpolation and Boltzmann transport, 4 runs (8 atoms, 6 bands): from 3 s (126 irreducible k-points) to 27 s (2,403 irreducible k-points) on 4 vCPUs (Intel Xeon), summing to 41 s.", "Together these used 33 vCPU-minutes."]}}